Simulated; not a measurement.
{"formula": "Sb2OS2", "space_group": "C2/m", "property": "band gap under pressure", "method": {"name": "r²SCAN+rVV10, from cells of slightly less and more volume with the shape and atoms relaxed, at 0 K", "program": "dft", "known_error": "In our tests of r²SCAN on nine mostly stiff crystals without moments, the gap's dE/d ln V was on average 1.0 eV from the measured one and its dE/dP 7 meV per GPa, though a soft crystal's error per GPa can be many times that."}, "notes": ["Its molecules, chains or layers are only weakly bound to one another, so the modulus, and any slope per GPa, is rough.", "The slopes leave out spin–orbit coupling, which can change them.", "The remaining notes are on the crystal's structure and ground state.", "The gap in r²SCAN+rVV10 is typically 20 to 30% too narrow, by our tests."], "caution": "Some of these results are doubtful; see the notes after them.", "values": {"gap_slope_with_pressure_meV_per_GPa": -78.2, "gap_slope_with_log_volume_eV": 2.18, "least_direct_gap_slope_with_log_volume_eV": 2.19, "hydrostatic_bulk_modulus_GPa": 27.8}, "structure": {"cell": {"a": 10.997, "b": 4.037, "c": 10.12, "beta": 102.22}, "sites": [["Sb", "4i", 0.1164, 0, 0.3825], ["Sb", "4i", 0.1961, 0, 0.8669], ["O", "4i", 0.258, 0, 0.0702], ["S", "4i", 0.3424, 0, 0.4144], ["S", "4i", 0.4018, 0, 0.7997]], "relaxed_in": "r²SCAN+rVV10", "starting_structure": "a calculated one from the Materials Project"}, "ground_state": {"method": "r²SCAN+rVV10", "program": "dft", "energy_above_hull_meV_per_atom": 0, "band_gap_eV": 1.47, "band_gap_with_spin_orbit_eV": 1.4, "magnetic_order": "none"}, "notes_on_the_results": {"notes": ["With 2% less and more volume (steps of 0.02 in ln V), and the shape and atoms relaxed, the pressure changes by +0.60 and −0.51 GPa, which is a bulk modulus of 27.8 GPa. Each 1% of volume changes a by 0.48%, b by 0.14% and c by 0.31%, and the angles too.", "The r²SCAN+rVV10 gap changes by −44 meV when squeezed and by +43 meV when stretched, so dE/d ln V is 2.18 eV and dE/dP is −78.2 meV per GPa.", "The least direct gap changes by −44 meV when squeezed and by +44 meV when stretched, so its dE/d ln V is 2.19 eV and its dE/dP is −78.9 meV per GPa.", "Its elastic constants didn't settle whether the structure is mechanically stable, and these results are for it with its symmetry kept."]}, "run_times": {"this_property": ["r²SCAN+rVV10 relaxation in a fixed cell, 9 runs (10 atoms, 180 k-points): from 11 s (4 steps) to 20 s (7 steps) on 16 vCPUs (AMD EPYC), summing to 2.3 min.", "r²SCAN+rVV10 single point with band energies, 2 runs (10 atoms, 48 k-points, bands at 53 k-points): 14 to 17 s each on 4 vCPUs (AMD EPYC).", "r²SCAN+rVV10 single point with band energies (10 atoms, 48 k-points, bands at 53 k-points): 6 s on 16 vCPUs (AMD EPYC).", "Together these used 40 vCPU-minutes."]}}